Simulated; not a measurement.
{"formula": "EuS", "space_group": "Fm-3m", "property": "sound speeds, the Debye temperature, and rough estimates of the thermal conductivity", "method": {"name": "Christoffel's equation for sound, starting from the crystal as relaxed in r²SCAN+D3", "program": "dft", "run_in": "r²SCAN+D3", "by_quantity": ["Debye temperature, longitudinal speed of sound, transverse speed of sound: r²SCAN+D3, from the elastic constants"], "in_general": "The elastic constants, from strained cells in the ground state's own method, give the speeds and the Debye temperature. Cahill's model gives the conductivity of a glass, and Slack's formula a rough one for the crystal, with no scattering calculated and the anharmonicity guessed from Poisson's ratio. In our test on 51 measured crystals, with r²SCAN's elastic constants, Slack's was typically off by a factor of 2.6, either way. The ground state's own program gives the stresses. Our own scripts fit the elastic constants to them, and apply the published formulas.", "caveats": ["The ground state's runs didn't search the filling of the open d or f shell, so a state of lower energy, perhaps with a gap, may have been missed."]}, "values": {"longitudinal_sound_speed_of_a_polycrystal_in_km/s": 4.3, "shear_sound_speed_of_a_polycrystal_in_km/s": 2.63, "Debye_mean_of_the_sound_speeds_in_km/s": 2.85, "highest_sound_speed_in_any_direction_in_km/s": 4.96, "lowest_sound_speed_in_any_direction_in_km/s": 2.21, "acoustic_impedance_of_a_polycrystal_in_MRayl": 26.4, "Debye_temperature_from_the_elastic_constants_in_K": 291, "least_lattice_thermal_conductivity_at_300_K_by_Cahill's_model_in_W/(m_K)": 0.59, "lattice_thermal_conductivity_at_300_K_by_Slack's_formula_in_W/(m_K)": null}, "structure": {"cell": {"a": 5.834}, "sites": [["Eu", "4a", 0, 0, 0], ["S", "4b", 0.5, 0.5, 0.5]], "relaxed_in": "r²SCAN+D3", "starting_structure": "a measured one from the Crystallography Open Database"}, "notes_on_the_results": {"notes": ["Sound, from the elastic constants by the DFT code's r²SCAN+D3: in a polycrystal 4.30 km/s lengthwise and 2.63 in shear, from a bulk modulus of 56.7 GPa, a shear modulus of 42.7 GPa and a density of 6.15 g/cm³. Its acoustic impedance is 26.4 MRayl.", "The three waves' speeds in km/s are 4.96, 2.21 and 2.21 along a. Over all directions they range from 2.21 to 4.96.", "Debye temperature: 291 K, from a mean speed of 2.85 km/s, which is over the single crystal's directions and weights the slowest waves most.", "Cahill's model gives 0.59 W/(m K) at 300 K for the conductivity that its lattice would have as a glass, which is roughly the least that it could have.", "In r²SCAN+D3 it is a metal, whose electrons carry and scatter heat, so Slack's estimate is left out."]}, "run_times": {"this_calculation": ["r²SCAN+D3 relaxation in a fixed cell for the elastic constants, 3 runs (2 atoms, 20×20×20 k-mesh, spin-polarised, 1 step): 11 to 59 s each on 16 vCPUs (Intel Xeon), summing to 1.9 min."]}}